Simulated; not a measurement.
{"step": "Ir(CH2CH)(C2H4)* → Ir(C2H4)* + CH2CH*", "face": "Ir(100)", "about": "Part of a network of reactions for the thermal atomic layer deposition of Ir on itself. The slab was cut from the crystal at rev-vdW-DF2's lattice (a = 3.859 Å), and is 7.7 Å thick, with its lowest 60% of atoms held. In rev-vdW-DF2 its surface energy is 22% above that of the lowest face that was tried, (111). In rev-vdW-DF2's tests of this slab with Cl, CO and an adatom, a finer k-mesh than the energies' moved an energy of adsorption by up to 0.009 eV (0.5%), a wider cell (where the site was the same) by 0.02 eV (0.9%), and more held layers by 0.06 eV (3.3%), where the percentages are of those energies' mean size. This face is as it was cut. A real clean Ir(100) takes on a denser, nearly hexagonal top layer, which many adsorbates undo, and which wasn't calculated.", "method": "Plane-wave PAW DFT in our DFT code. rev-vdW-DF2 made the structures and vibrations, from starts that learned potentials proposed, and r²SCAN+rVV10, optB88-vdW and RPBE are single points on those structures. optB88-vdW is close kin to rev-vdW-DF2, so their agreement shows little, and RPBE has no dispersion, so it binds large fragments too weakly. A star marks what is adsorbed. Each fragment is alone in its cell on a clean face, where a film that grows is crowded and rough. Energies are electronic, with no zero-point energy unless they say so. The slab is Ir80, with its lowest 48 atoms held, in a cell of 1.19 nm² by 25 Å, with a dipole correction. Its k-mesh is 2×2 shifted for structures and 3×3 shifted for energies, which are extrapolated from a Gaussian smearing of 0.2 eV. Each energy had a search for lower electronic states. rev-vdW-DF2's also tested for a magnet, and the other methods have spin only where it found one. Wavenumbers are with the slab held still, so by the reduced mass the stretch of a bond to one of its atoms is too low, by up to about half where that atom is much the lighter. Reactants and products are each at their lowest found, and apart, from runs that aren't among those timed here. Atoms count as bonded within 1.22 times the sum of their covalent radii plus 0.1 Å, and hollows of different stacking aren't told apart.", "search": "The learned potential PET-MAD began 32 scans, and refined the lowest, which it also tried at 24 other places. Another learned potential climbed from 32 copies of the lowest tops. DFT tried 2 of the lowest paths, and a lower one may exist. Moves between sites and conformers are taken to be faster than the step. One calculator jumped between all these structures, which is the likely cause of any warning on its trajectory's energy.", "known_errors": ["Against 15 barriers of small molecules on Ru, Rh, Ir and NiAl, derived from measurements (three are those of functionals that match molecular beams, one of them RPBE), the mean absolute error was 0.41 eV (46% of the mean size) in rev-vdW-DF2, 0.50 (55%) in r²SCAN+rVV10, 0.35 (39%) in optB88-vdW and 0.16 (18%) in RPBE. On average rev-vdW-DF2 put the 7 from the gas 0.56 eV (77%) too low, the 5 splittings on the surface 0.29 eV (31%) too low and the 3 recombinations 0.28 eV (22%) too high. In rev-vdW-DF2, 29 differences between them of over 0.2 eV (0.87 on average) were 58% off, and 86% had the right sign. So rev-vdW-DF2 missed our pass mark (0.2 eV and 25%, with differences under 50% off and 85% right in sign). RPBE met it. Trends between faces are barely tested. No measured case had a halogen, a precursor or a large ligand, or was on Mo or a silicide.", "In all 26 whole reactions that were checked against tabulated enthalpies (of metal halides, carbonyls and RuO₄), all four methods put the way from the gaseous precursor to the film too far uphill, by a mean 1.6 to 1.9 eV a molecule (47% to 57% of the mean size). Their spread doesn't show this error, and how it's shared among the steps is unknown.", "A random 162 steps were searched again on PET-MAD alone, about three times as hard and from another seed. In rev-vdW-DF2 its top was over 0.1 eV lower (about 14% of a typical barrier) in 24, and that much higher in 11. Only 10 of the lower ones were converged saddles that lead to the products, and those were at most 0.5 eV lower.", "As a test of the program alone, VASP made r²SCAN+rVV10 single points on the same structures for 1099 steps of smaller fragments without spin. Its barriers differed from our DFT code's by a mean 0.004 eV (0.6% of their mean size), and by at most 0.03."], "outcome": "The top is a saddle that was converged on DFT's forces, with a negative curvature along its mode. DFT relaxations from its two sides gave the structures before and after it. Those could stop at 0.05 eV/Å, so either may be a shelf and no true minimum.", "top_above_the_reactants_eV": {"rev-vdW-DF2": 0.28, "r²SCAN+rVV10": 0.22, "optB88-vdW": 0.34, "RPBE": 0.36, "range": "0.14 eV, 47% of their mean size (0.12 eV without RPBE)"}, "reaction_energy_eV": {"rev-vdW-DF2": -0.21, "r²SCAN+rVV10": -0.27, "optB88-vdW": -0.14, "RPBE": -0.16, "range": "0.13 eV, 67% of their mean size (0.13 eV without RPBE)", "signs": "agree"}, "rates": {"about": "By transition-state theory, at kT/h over the highest in free energy of the top and the two sides, with no tunnelling, diffusion or count of equivalent paths. Where two fragments meet, a constant is per site, and is to be multiplied by both coverages. The adsorbate's atoms vibrate harmonically on a rigid slab, with imaginary modes and those under 50 cm⁻¹ raised to that, which understates the entropy of what is loosely bound.", "°C": [200, 300, 400], "forward": {"rev-vdW-DF2_zero_point_change_to_the_top_eV": -0.06, "rev-vdW-DF2_prefactor_over_the_top_at_300_°C_per_s": "3.7e+12", "log10_rate_constant_per_s": {"rev-vdW-DF2": [10.2, 10.6, 10.9], "r²SCAN+rVV10": [10.9, 11.2, 11.4], "optB88-vdW": [9.6, 10.1, 10.5], "RPBE": [9.4, 9.9, 10.3], "range": [1.5, 1.3, 1.1], "range_without_RPBE": [1.3, 1.1, 0.9]}}, "backward": {"rev-vdW-DF2_zero_point_change_to_the_top_eV": 0.04, "rev-vdW-DF2_prefactor_over_the_top_at_300_°C_per_s": "5.5e+12", "log10_rate_constant_per_s": {"rev-vdW-DF2": [7.1, 8.1, 8.8], "r²SCAN+rVV10": [7.1, 8.1, 8.8], "optB88-vdW": [7.3, 8.2, 8.9], "RPBE": [6.7, 7.8, 8.5], "range": [0.6, 0.4, 0.4], "range_without_RPBE": [0.2, 0.1, 0.1]}}}, "in_rev-vdW-DF2": {"apart": {"Ir(CH2CH)(C2H4)*": "Ir to 4 Ir; C to 1 Ir (×2)", "Ir(C2H4)*": "Ir to 4 Ir", "CH2CH*": "C to 2 Ir (×2); H to 1 Ir"}, "along_the_path": {"before": {"eV_against_the_top_on_the_structures_mesh": -0.27, "parting_Ir1–C8_Å": 2.09, "bonded": "Ir to 4 Ir; C to 1 Ir (×2)"}, "top": {"eV_against_the_top_on_the_structures_mesh": 0.0, "parting_Ir1–C8_Å": 2.53, "bonded": "Ir to 4 Ir; C to 2 Ir (×2); H to 1 Ir"}, "after": {"eV_against_the_top_on_the_structures_mesh": -0.11, "parting_Ir1–C8_Å": 3.1, "bonded": "Ir to 4 Ir; C to 2 Ir (×2)"}}, "at_the_top": {"bonds_to_the_slab_Å": {"Ir1–Ir(s)": [2.51, 2.54, 2.69, 2.7], "C8–Ir(s)": [2.06, 2.36], "C10–Ir(s)": [2.15, 2.38], "H12–Ir(s)": [1.86]}, "own_bonds_Å": {"Ir1–C2": 2.1, "Ir1–C5": 2.14, "C2–C5": 1.43, "C8–C10": 1.46, "C10–H12": 1.19}, "bader_charge_e": -0.2, "bader_charges_e": {"Ir1": 0.17, "C2": -0.14, "C5": -0.11, "C8": -0.26, "C10": -0.2}, "work_function_eV": {"clean": 5.81, "with_it": 4.82}, "d_band_centre_of_the_bonded_atoms_when_clean_eV": -2.02, "largest_move_of_a_slab_atom_Å": 0.13, "wavenumbers_cm-1": "170i 51 74 104 123 135 142 183 302 414 416 487 519 664 681 772 815 842 902 933 948 1055 1094 1167 1171 1177 1400 1407 1454 2043 2995 3000 3022 3023 3070 3105", "structure_Å": "Ir1 0.00 0.00 1.77; C2 -0.17 0.23 3.85; H3 -1.00 -0.38 4.24; H4 0.79 0.05 4.34; C5 -0.44 1.49 3.24; H6 0.31 2.28 3.23; H7 -1.47 1.85 3.16; C8 1.05 -2.30 1.76; H9 1.82 -2.29 2.54; C10 0.19 -3.48 1.79; H11 0.32 -4.19 2.61; H12 -0.97 -3.23 1.74; Ir(s) 1.49 -1.18 0.08; Ir(s) 1.40 1.53 0.05; Ir(s) -1.42 -1.13 0.04; Ir(s) -1.36 1.57 0.04; Ir(s) 1.45 -3.94 0.10; Ir(s) -1.39 -3.92 0.07"}}, "run_times": ["a search for a fragment's poses with the learned potential PET-MAD (92 atoms): 1,193 s on 16 vCPUs (Intel Xeon).", "a search for a step's saddles with the learned potential PET-MAD (92 atoms): 2,023 s on 16 vCPUs (Intel Xeon).", "rev-vdW-DF2 search for a saddle and its ends in our DFT code, with the learned potential PET-MAD choosing the steps (92 atoms): 791 s on 16 vCPUs (AMD EPYC).", "rev-vdW-DF2 relaxation of a slab in our DFT code (80 atoms): 58 s on 16 vCPUs (Intel Xeon).", "rev-vdW-DF2 single point on a slab in our DFT code, with a search for lower electronic states, 3 runs (80 to 92 atoms): 29 to 876 s each on 16 vCPUs (AMD EPYC, Intel Xeon).", "r²SCAN+rVV10 single point on a slab in our DFT code, with a search for lower electronic states, 2 runs (80 to 92 atoms): 193 to 278 s each on 16 vCPUs (AMD EPYC, Intel Xeon).", "optB88-vdW single point on a slab in our DFT code, with a search for lower electronic states, 2 runs (80 to 92 atoms): 49 to 80 s each on 16 vCPUs (AMD EPYC).", "RPBE single point on a slab in our DFT code, with a search for lower electronic states, 2 runs (80 to 92 atoms): 56 to 78 s each on 16 vCPUs (AMD EPYC).", "searches for saddles and their ends with a learned potential, and not DFT (92 atoms): 26 s on one shared H100.", "rev-vdW-DF2 force constants of an adsorbate by finite differences in our DFT code, 2 runs (92 atoms): 790 to 1,224 s each on 16 vCPUs (AMD EPYC, Intel Xeon)."]}